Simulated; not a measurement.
{"series": "On amorphous HfO₂ with 6.7 F per nm², GaL₃ hands one L to one Hf atom, and leaves with one of the surface's halogen atoms", "what_changes": "the ligand L", "about": "These values are gathered from the members' own records, and the series may have further members that aren't given here. A pair of members is compared in the methods that have both. The methods disagree on it if two put it in opposite orders, each by more than any stated margin, and it's otherwise too close to tell if one is within that margin. Signs are counted likewise. A percentage is null where the mean size is within the margin. Agreement between methods doesn't show that they're right.", "quantities": [{"quantity": "the barrier from the lowest earlier minimum on the surface to the saddle, in eV", "methods_and_checks": ["A model of a step in thermal atomic layer etching. Materials and reagents are varied systematically, so this pair needn't be a known or workable etch. A star marks what is bound to the surface. Each gas is the one written molecule, though some would condense or form dimers, as those of Al and Ga do strongly. Plane-wave PAW DFT on slabs in the DFT code, with no zero-point terms. A learned potential proposed the structures, r²SCAN+rVV10 converged them, and any other method is a single point on those. This sort missed our check against the temperatures at which chlorosilanes begin to exchange Cl for F on fluoride powders, which tests only an order. Over 14 cases, the path's highest point over the free reagent in r²SCAN+rVV10 put 16 of 22 like pairs (73%) in the measured order, where the mark was 75% and chance gives 50%. No other reagent or sort of surface was tested. Si(CH₃)₄, which doesn't react, lay above SiCl₄ on 5 of the 5 fluorides that have both values, where the mark was 5 of 6. No single step's measured barrier was found. RPBE has no dispersion term, so can put a state that dispersion binds, as it does a large adsorbed molecule, far too high. The methods' agreement is therefore also counted without it. A search with twice the effort and another seed led DFT to a highest saddle or a product over 0.1 eV lower in 8 of 28 repeated cases (by up to 1.19 eV), and to another sort of outcome in 3. On bare oxides alone, it found a lower one in 4 of 7. "], "members": [{"member": "CH₃", "note": "F* + Ga(CH₃)₃ → CH₃* + GaF(CH₃)₂. Ga goes to a terminal F of the same Hf atom. The Ga–F bond is already made at the path's start, and its forming may have a barrier. In r²SCAN+rVV10 this path's own products lie 0.8 eV above the saddle. No path was converged up to one of its minima, so a higher saddle may lie there. The whole face can rebuild to a lower form. Its starting surface lies 0.2 eV above its lowest form. Its own record lists a doubt. It counts from the gas bound at another site. ", "r²SCAN+rVV10": 1.37, "HSE06-D3(BJ)": 1.54, "rev-vdW-DF2": 1.28, "RPBE": 0.81, "ωB97M-V": 1.35}, {"member": "Cl", "note": "F* + GaCl₃ → Cl* + GaFCl₂. Ga goes to a terminal F of the same Hf atom. The Ga–F bond is already made at the path's start, and its forming may have a barrier. In r²SCAN+rVV10 this path's own products lie 1.6 eV above the saddle. No path was converged up to one of its minima, so a higher saddle may lie there. The whole face can rebuild to a lower form. Its starting surface lies 0.2 eV above its lowest form. Its own record lists a doubt. It counts from the gas bound at another site.", "r²SCAN+rVV10": 0.88, "HSE06-D3(BJ)": 1.1, "rev-vdW-DF2": 0.93, "RPBE": 0.62, "ωB97M-V": 0.98}, {"member": "NMe₂", "note": "F* + Ga(NMe₂)₃ → NMe₂* + GaF(NMe₂)₂. NMe₂ is dimethylamide. Ga goes to a terminal F of the same Hf atom. The Ga–F bond is already made at the path's start, and its forming may have a barrier. In r²SCAN+rVV10 this path's own products lie 1.0 eV above the saddle. No path was converged up to one of its minima, so a higher saddle may lie there. In r²SCAN+rVV10 another proposed path, which wasn't followed, has a saddle 0.9 eV lower. The whole face can rebuild to a lower form. Its starting surface lies 0.2 eV above its lowest form. Its own record lists a doubt.", "r²SCAN+rVV10": 1.87, "HSE06-D3(BJ)": 1.93, "rev-vdW-DF2": 1.75, "RPBE": 1.45, "ωB97M-V": 1.96}], "agreement": {"margin": 0.03, "all methods but RPBE": {"on_each_member's_sign": {"agree": 3, "disagree": 0}, "on_each_pair's_order": {"agree": 3, "disagree": 0}}, "all methods": {"on_each_member's_sign": {"agree": 3, "disagree": 0}, "on_each_pair's_order": {"agree": 3, "disagree": 0}}, "HSE06-D3(BJ) against r²SCAN+rVV10": {"on_each_member's_sign": {"agree": 3, "disagree": 0}, "on_each_pair's_order": {"agree": 3, "disagree": 0}, "mean_difference": 0.15, "mean_absolute_difference_as_percent_of_the_mean_size": 10.9, "mean_absolute_difference_in_changes_between_members_as_percent_of_their_mean_size": 16.2}, "rev-vdW-DF2 against r²SCAN+rVV10": {"on_each_member's_sign": {"agree": 3, "disagree": 0}, "on_each_pair's_order": {"agree": 3, "disagree": 0}, "mean_difference": -0.0533, "mean_absolute_difference_as_percent_of_the_mean_size": 6.3, "mean_absolute_difference_in_changes_between_members_as_percent_of_their_mean_size": 17.2}, "ωB97M-V against r²SCAN+rVV10": {"on_each_member's_sign": {"agree": 3, "disagree": 0}, "on_each_pair's_order": {"agree": 3, "disagree": 0}, "mean_difference": 0.0567, "mean_absolute_difference_as_percent_of_the_mean_size": 5.1, "mean_absolute_difference_in_changes_between_members_as_percent_of_their_mean_size": 12.1}, "RPBE against r²SCAN+rVV10": {"on_each_member's_sign": {"agree": 3, "disagree": 0}, "on_each_pair's_order": {"agree": 3, "disagree": 0}, "mean_difference": -0.413, "mean_absolute_difference_as_percent_of_the_mean_size": 30.1, "mean_absolute_difference_in_changes_between_members_as_percent_of_their_mean_size": 30.3}}}, {"quantity": "the largest rise on the whole way from the reactants to the products, any desorption included, in eV", "methods_and_checks": ["A model of a step in thermal atomic layer etching. Materials and reagents are varied systematically, so this pair needn't be a known or workable etch. A star marks what is bound to the surface. Each gas is the one written molecule, though some would condense or form dimers, as those of Al and Ga do strongly. Plane-wave PAW DFT on slabs in the DFT code, with no zero-point terms. A learned potential proposed the structures, r²SCAN+rVV10 converged them, and any other method is a single point on those. This sort missed our check against the temperatures at which chlorosilanes begin to exchange Cl for F on fluoride powders, which tests only an order. Over 14 cases, the path's highest point over the free reagent in r²SCAN+rVV10 put 16 of 22 like pairs (73%) in the measured order, where the mark was 75% and chance gives 50%. No other reagent or sort of surface was tested. Si(CH₃)₄, which doesn't react, lay above SiCl₄ on 5 of the 5 fluorides that have both values, where the mark was 5 of 6. No single step's measured barrier was found. RPBE has no dispersion term, so can put a state that dispersion binds, as it does a large adsorbed molecule, far too high. The methods' agreement is therefore also counted without it. A search with twice the effort and another seed led DFT to a highest saddle or a product over 0.1 eV lower in 8 of 28 repeated cases (by up to 1.19 eV), and to another sort of outcome in 3. On bare oxides alone, it found a lower one in 4 of 7. "], "members": [{"member": "CH₃", "note": "F* + Ga(CH₃)₃ → CH₃* + GaF(CH₃)₂. Ga goes to a terminal F of the same Hf atom. The Ga–F bond is already made at the path's start, and its forming may have a barrier. In r²SCAN+rVV10 this path's own products lie 0.8 eV above the saddle. No path was converged up to one of its minima, so a higher saddle may lie there. The whole face can rebuild to a lower form. Its starting surface lies 0.2 eV above its lowest form. Its own record lists a doubt. It counts from the gas bound at another site.", "r²SCAN+rVV10": 2.21, "HSE06-D3(BJ)": 2.26, "rev-vdW-DF2": 1.84, "RPBE": 1.18, "ωB97M-V": 2.22}, {"member": "Cl", "note": "F* + GaCl₃ → Cl* + GaFCl₂. Ga goes to a terminal F of the same Hf atom. The Ga–F bond is already made at the path's start, and its forming may have a barrier. In r²SCAN+rVV10 this path's own products lie 1.6 eV above the saddle. No path was converged up to one of its minima, so a higher saddle may lie there. The whole face can rebuild to a lower form. Its starting surface lies 0.2 eV above its lowest form. Its own record lists a doubt. It counts from the gas bound at another site.", "r²SCAN+rVV10": 2.44, "HSE06-D3(BJ)": 2.51, "rev-vdW-DF2": 2.02, "RPBE": 0.7, "ωB97M-V": 2.49}, {"member": "NMe₂", "note": "F* + Ga(NMe₂)₃ → NMe₂* + GaF(NMe₂)₂. NMe₂ is dimethylamide. Ga goes to a terminal F of the same Hf atom. The Ga–F bond is already made at the path's start, and its forming may have a barrier. In r²SCAN+rVV10 this path's own products lie 1.0 eV above the saddle. No path was converged up to one of its minima, so a higher saddle may lie there. In r²SCAN+rVV10 another proposed path, which wasn't followed, has a saddle 0.9 eV lower. The whole face can rebuild to a lower form. Its path ends far above the lowest product."}], "agreement": {"margin": 0.03, "all methods but RPBE": {"on_each_member's_sign": {"agree": 2, "disagree": 0}, "on_each_pair's_order": {"agree": 1, "disagree": 0}}, "all methods": {"on_each_member's_sign": {"agree": 2, "disagree": 0}, "on_each_pair's_order": {"agree": 0, "disagree": 1}}, "HSE06-D3(BJ) against r²SCAN+rVV10": {"on_each_member's_sign": {"agree": 2, "disagree": 0}, "on_each_pair's_order": {"agree": 1, "disagree": 0}, "mean_difference": 0.06, "mean_absolute_difference_as_percent_of_the_mean_size": 2.6, "mean_absolute_difference_in_changes_between_members_as_percent_of_their_mean_size": 8.7}, "rev-vdW-DF2 against r²SCAN+rVV10": {"on_each_member's_sign": {"agree": 2, "disagree": 0}, "on_each_pair's_order": {"agree": 1, "disagree": 0}, "mean_difference": -0.395, "mean_absolute_difference_as_percent_of_the_mean_size": 17.0, "mean_absolute_difference_in_changes_between_members_as_percent_of_their_mean_size": 21.7}, "ωB97M-V against r²SCAN+rVV10": {"on_each_member's_sign": {"agree": 2, "disagree": 0}, "on_each_pair's_order": {"agree": 1, "disagree": 0}, "mean_difference": 0.03, "mean_absolute_difference_as_percent_of_the_mean_size": 1.3, "mean_absolute_difference_in_changes_between_members_as_percent_of_their_mean_size": 17.4}, "RPBE against r²SCAN+rVV10": {"on_each_member's_sign": {"agree": 2, "disagree": 0}, "on_each_pair's_order": {"agree": 0, "disagree": 1}, "mean_difference": -1.39, "mean_absolute_difference_as_percent_of_the_mean_size": 59.6, "mean_absolute_difference_in_changes_between_members_as_percent_of_their_mean_size": 308.7}}}, {"quantity": "the saddle's energy from the gas, in eV", "methods_and_checks": ["A model of a step in thermal atomic layer etching. Materials and reagents are varied systematically, so this pair needn't be a known or workable etch. A star marks what is bound to the surface. Each gas is the one written molecule, though some would condense or form dimers, as those of Al and Ga do strongly. Plane-wave PAW DFT on slabs in the DFT code, with no zero-point terms. A learned potential proposed the structures, r²SCAN+rVV10 converged them, and any other method is a single point on those. This sort missed our check against the temperatures at which chlorosilanes begin to exchange Cl for F on fluoride powders, which tests only an order. Over 14 cases, the path's highest point over the free reagent in r²SCAN+rVV10 put 16 of 22 like pairs (73%) in the measured order, where the mark was 75% and chance gives 50%. No other reagent or sort of surface was tested. Si(CH₃)₄, which doesn't react, lay above SiCl₄ on 5 of the 5 fluorides that have both values, where the mark was 5 of 6. No single step's measured barrier was found. RPBE has no dispersion term, so can put a state that dispersion binds, as it does a large adsorbed molecule, far too high. The methods' agreement is therefore also counted without it. A search with twice the effort and another seed led DFT to a highest saddle or a product over 0.1 eV lower in 8 of 28 repeated cases (by up to 1.19 eV), and to another sort of outcome in 3. On bare oxides alone, it found a lower one in 4 of 7. "], "members": [{"member": "CH₃", "note": "F* + Ga(CH₃)₃ → CH₃* + GaF(CH₃)₂. Ga goes to a terminal F of the same Hf atom. The Ga–F bond is already made at the path's start, and its forming may have a barrier. In r²SCAN+rVV10 this path's own products lie 0.8 eV above the saddle. No path was converged up to one of its minima, so a higher saddle may lie there. The whole face can rebuild to a lower form. Its starting surface lies 0.2 eV above its lowest form. Its own record lists a doubt. ", "r²SCAN+rVV10": 0.1, "HSE06-D3(BJ)": 0.21, "rev-vdW-DF2": 0.34, "RPBE": 1.18, "ωB97M-V": 0.07}, {"member": "Cl", "note": "F* + GaCl₃ → Cl* + GaFCl₂. Ga goes to a terminal F of the same Hf atom. The Ga–F bond is already made at the path's start, and its forming may have a barrier. In r²SCAN+rVV10 this path's own products lie 1.6 eV above the saddle. No path was converged up to one of its minima, so a higher saddle may lie there. The whole face can rebuild to a lower form. Its starting surface lies 0.2 eV above its lowest form. Its own record lists a doubt.", "r²SCAN+rVV10": -0.97, "HSE06-D3(BJ)": -0.84, "rev-vdW-DF2": -0.49, "RPBE": 0.55, "ωB97M-V": -0.92}, {"member": "NMe₂", "note": "F* + Ga(NMe₂)₃ → NMe₂* + GaF(NMe₂)₂. NMe₂ is dimethylamide. Ga goes to a terminal F of the same Hf atom. The Ga–F bond is already made at the path's start, and its forming may have a barrier. In r²SCAN+rVV10 this path's own products lie 1.0 eV above the saddle. No path was converged up to one of its minima, so a higher saddle may lie there. In r²SCAN+rVV10 another proposed path, which wasn't followed, has a saddle 0.9 eV lower. The whole face can rebuild to a lower form. Its starting surface lies 0.2 eV above its lowest form. Its own record lists a doubt.", "r²SCAN+rVV10": -0.64, "HSE06-D3(BJ)": -0.51, "rev-vdW-DF2": -0.27, "RPBE": 1.15, "ωB97M-V": -0.6}], "agreement": {"margin": 0.03, "all methods but RPBE": {"on_each_member's_sign": {"agree": 3, "disagree": 0}, "on_each_pair's_order": {"agree": 3, "disagree": 0}}, "all methods": {"on_each_member's_sign": {"agree": 1, "disagree": 2}, "on_each_pair's_order": {"agree": 2, "disagree": 0, "too_close_to_tell": 1}}, "HSE06-D3(BJ) against r²SCAN+rVV10": {"on_each_member's_sign": {"agree": 3, "disagree": 0}, "on_each_pair's_order": {"agree": 3, "disagree": 0}, "mean_difference": 0.123, "mean_absolute_difference_as_percent_of_the_mean_size": 21.6, "mean_absolute_difference_in_changes_between_members_as_percent_of_their_mean_size": 1.9}, "rev-vdW-DF2 against r²SCAN+rVV10": {"on_each_member's_sign": {"agree": 3, "disagree": 0}, "on_each_pair's_order": {"agree": 3, "disagree": 0}, "mean_difference": 0.363, "mean_absolute_difference_as_percent_of_the_mean_size": 63.7, "mean_absolute_difference_in_changes_between_members_as_percent_of_their_mean_size": 22.4}, "ωB97M-V against r²SCAN+rVV10": {"on_each_member's_sign": {"agree": 3, "disagree": 0}, "on_each_pair's_order": {"agree": 3, "disagree": 0}, "mean_difference": 0.02, "mean_absolute_difference_as_percent_of_the_mean_size": 7.0, "mean_absolute_difference_in_changes_between_members_as_percent_of_their_mean_size": 7.5}, "RPBE against r²SCAN+rVV10": {"on_each_member's_sign": {"agree": 1, "disagree": 2}, "on_each_pair's_order": {"agree": 2, "disagree": 0, "too_close_to_tell": 1}, "mean_difference": 1.46, "mean_absolute_difference_as_percent_of_the_mean_size": 256.7, "mean_absolute_difference_in_changes_between_members_as_percent_of_their_mean_size": 66.4}}}, {"quantity": "the adsorption energy, in eV", "methods_and_checks": ["A model of a step in thermal atomic layer etching. Materials and reagents are varied systematically, so this pair needn't be a known or workable etch. A star marks what is bound to the surface. Each gas is the one written molecule, though some would condense or form dimers, as those of Al and Ga do strongly. Plane-wave PAW DFT on slabs in the DFT code, with no zero-point terms. A learned potential proposed the structures, r²SCAN+rVV10 converged them, and any other method is a single point on those. This sort missed our check against the temperatures at which chlorosilanes begin to exchange Cl for F on fluoride powders, which tests only an order. Over 14 cases, the path's highest point over the free reagent in r²SCAN+rVV10 put 16 of 22 like pairs (73%) in the measured order, where the mark was 75% and chance gives 50%. No other reagent or sort of surface was tested. Si(CH₃)₄, which doesn't react, lay above SiCl₄ on 5 of the 5 fluorides that have both values, where the mark was 5 of 6. No single step's measured barrier was found. RPBE has no dispersion term, so can put a state that dispersion binds, as it does a large adsorbed molecule, far too high. The methods' agreement is therefore also counted without it. A search with twice the effort and another seed led DFT to a highest saddle or a product over 0.1 eV lower in 8 of 28 repeated cases (by up to 1.19 eV), and to another sort of outcome in 3. On bare oxides alone, it found a lower one in 4 of 7. "], "members": [{"member": "CH₃", "note": "F* + Ga(CH₃)₃ → CH₃* + GaF(CH₃)₂. The gas is bound as an adduct, by its Ga to the surface's O. The whole face can rebuild to a lower form. Its starting surface lies 0.2 eV above its lowest form. Its own record lists a doubt.", "r²SCAN+rVV10": -1.27, "HSE06-D3(BJ)": -1.34, "rev-vdW-DF2": -0.93, "RPBE": 0.37, "ωB97M-V": -1.28}, {"member": "Cl", "note": "F* + GaCl₃ → Cl* + GaFCl₂. The gas is bound as an adduct, by its Ga to the surface's O. The whole face can rebuild to a lower form. Its starting surface lies 0.2 eV above its lowest form. Its own record lists a doubt.", "r²SCAN+rVV10": -1.85, "HSE06-D3(BJ)": -1.95, "rev-vdW-DF2": -1.42, "RPBE": -0.07, "ωB97M-V": -1.9}, {"member": "NMe₂", "note": "F* + Ga(NMe₂)₃ → NMe₂* + GaF(NMe₂)₂. NMe₂ is dimethylamide. The gas is bound as an adduct, by its Ga to the surface's F. The whole face can rebuild to a lower form. Its starting surface lies 0.2 eV above its lowest form. Its own record lists a doubt.", "r²SCAN+rVV10": -2.51, "HSE06-D3(BJ)": -2.43, "rev-vdW-DF2": -2.01, "RPBE": -0.3, "ωB97M-V": -2.56}], "agreement": {"margin": 0.03, "all methods but RPBE": {"on_each_member's_sign": {"agree": 3, "disagree": 0}, "on_each_pair's_order": {"agree": 3, "disagree": 0}}, "all methods": {"on_each_member's_sign": {"agree": 2, "disagree": 1}, "on_each_pair's_order": {"agree": 3, "disagree": 0}}, "HSE06-D3(BJ) against r²SCAN+rVV10": {"on_each_member's_sign": {"agree": 3, "disagree": 0}, "on_each_pair's_order": {"agree": 3, "disagree": 0}, "mean_difference": -0.03, "mean_absolute_difference_as_percent_of_the_mean_size": 4.4, "mean_absolute_difference_in_changes_between_members_as_percent_of_their_mean_size": 14.5}, "rev-vdW-DF2 against r²SCAN+rVV10": {"on_each_member's_sign": {"agree": 3, "disagree": 0}, "on_each_pair's_order": {"agree": 3, "disagree": 0}, "mean_difference": 0.423, "mean_absolute_difference_as_percent_of_the_mean_size": 22.6, "mean_absolute_difference_in_changes_between_members_as_percent_of_their_mean_size": 12.9}, "ωB97M-V against r²SCAN+rVV10": {"on_each_member's_sign": {"agree": 3, "disagree": 0}, "on_each_pair's_order": {"agree": 3, "disagree": 0}, "mean_difference": -0.0367, "mean_absolute_difference_as_percent_of_the_mean_size": 2.0, "mean_absolute_difference_in_changes_between_members_as_percent_of_their_mean_size": 3.2}, "RPBE against r²SCAN+rVV10": {"on_each_member's_sign": {"agree": 2, "disagree": 1}, "on_each_pair's_order": {"agree": 3, "disagree": 0}, "mean_difference": 1.88, "mean_absolute_difference_as_percent_of_the_mean_size": 100.0, "mean_absolute_difference_in_changes_between_members_as_percent_of_their_mean_size": 46.0}}}, {"quantity": "the reaction energy, in eV", "methods_and_checks": ["A model of a step in thermal atomic layer etching. Materials and reagents are varied systematically, so this pair needn't be a known or workable etch. A star marks what is bound to the surface. Each gas is the one written molecule, though some would condense or form dimers, as those of Al and Ga do strongly. Plane-wave PAW DFT on slabs in the DFT code, with no zero-point terms. A learned potential proposed the structures, r²SCAN+rVV10 converged them, and any other method is a single point on those. This sort missed our check against the temperatures at which chlorosilanes begin to exchange Cl for F on fluoride powders, which tests only an order. Over 14 cases, the path's highest point over the free reagent in r²SCAN+rVV10 put 16 of 22 like pairs (73%) in the measured order, where the mark was 75% and chance gives 50%. No other reagent or sort of surface was tested. Si(CH₃)₄, which doesn't react, lay above SiCl₄ on 5 of the 5 fluorides that have both values, where the mark was 5 of 6. No single step's measured barrier was found. RPBE has no dispersion term, so can put a state that dispersion binds, as it does a large adsorbed molecule, far too high. The methods' agreement is therefore also counted without it. A search with twice the effort and another seed led DFT to a highest saddle or a product over 0.1 eV lower in 8 of 28 repeated cases (by up to 1.19 eV), and to another sort of outcome in 3. On bare oxides alone, it found a lower one in 4 of 7. "], "members": [{"member": "CH₃", "note": "F* + Ga(CH₃)₃ → CH₃* + GaF(CH₃)₂. The whole face can rebuild to a lower form. The surfaces before and after are each in the lowest form that was found with the ligand on that atom, and not the path's own. Any moves count from a rebuilt surface, 0.21 eV below the prepared one in r²SCAN+rVV10, in which the Hf atom has 5 F and 1 O as neighbours. An O and an F beside that atom have traded sites. Its own record lists a doubt.", "r²SCAN+rVV10": 0.98, "rev-vdW-DF2": 0.96, "RPBE": 1.01, "HSE06-D3(BJ)": 0.96, "ωB97M-V": 0.97}, {"member": "Cl", "note": "F* + GaCl₃ → Cl* + GaFCl₂. The whole face can rebuild to a lower form. The surfaces before and after are each in the lowest form that was found with the ligand on that atom, and not the path's own. Any moves count from a rebuilt surface, 0.21 eV below the prepared one in r²SCAN+rVV10, in which the Hf atom has 5 F and 1 O as neighbours. An O and an F beside that atom have traded sites. Its own record lists a doubt.", "r²SCAN+rVV10": 0.55, "rev-vdW-DF2": 0.52, "RPBE": 0.6, "HSE06-D3(BJ)": 0.46, "ωB97M-V": 0.55}, {"member": "NMe₂", "note": "F* + Ga(NMe₂)₃ → NMe₂* + GaF(NMe₂)₂. NMe₂ is dimethylamide. The whole face can rebuild to a lower form. The surfaces before and after are each in the lowest form that was found with the ligand on that atom, and not the path's own. Any moves count from a rebuilt surface, 0.21 eV below the prepared one in r²SCAN+rVV10, in which the Hf atom has 5 F and 1 O as neighbours. An O and an F beside that atom have traded sites. Its own record lists a doubt.", "r²SCAN+rVV10": -0.09, "rev-vdW-DF2": -0.07, "RPBE": 0.29, "HSE06-D3(BJ)": -0.16, "ωB97M-V": -0.12}], "agreement": {"margin": 0.03, "all methods but RPBE": {"on_each_member's_sign": {"agree": 3, "disagree": 0}, "on_each_pair's_order": {"agree": 3, "disagree": 0}}, "all methods": {"on_each_member's_sign": {"agree": 2, "disagree": 1}, "on_each_pair's_order": {"agree": 3, "disagree": 0}}, "rev-vdW-DF2 against r²SCAN+rVV10": {"on_each_member's_sign": {"agree": 3, "disagree": 0}, "on_each_pair's_order": {"agree": 3, "disagree": 0}, "mean_difference": -0.01, "mean_absolute_difference_as_percent_of_the_mean_size": 4.3, "mean_absolute_difference_in_changes_between_members_as_percent_of_their_mean_size": 4.7}, "HSE06-D3(BJ) against r²SCAN+rVV10": {"on_each_member's_sign": {"agree": 3, "disagree": 0}, "on_each_pair's_order": {"agree": 3, "disagree": 0}, "mean_difference": -0.06, "mean_absolute_difference_as_percent_of_the_mean_size": 11.1, "mean_absolute_difference_in_changes_between_members_as_percent_of_their_mean_size": 6.5}, "ωB97M-V against r²SCAN+rVV10": {"on_each_member's_sign": {"agree": 3, "disagree": 0}, "on_each_pair's_order": {"agree": 3, "disagree": 0}, "mean_difference": -0.0133, "mean_absolute_difference_as_percent_of_the_mean_size": 2.5, "mean_absolute_difference_in_changes_between_members_as_percent_of_their_mean_size": 2.8}, "RPBE against r²SCAN+rVV10": {"on_each_member's_sign": {"agree": 2, "disagree": 1}, "on_each_pair's_order": {"agree": 3, "disagree": 0}, "mean_difference": 0.153, "mean_absolute_difference_as_percent_of_the_mean_size": 28.4, "mean_absolute_difference_in_changes_between_members_as_percent_of_their_mean_size": 32.7}}}]}